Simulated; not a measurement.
{"formula": "Sc3Al2B2", "space_group": "Cmmm", "property": "orbital make-up of the electronic states", "method": {"name": "r²SCAN, with Löwdin's projections of the states", "program": "our DFT code", "known_error": "In our tests on 61 crystals, our DFT code and VASP agreed within 0.05 eV on a centre and 1 point on a share nine times in ten, but another choice of orbitals often changes a share by 10 to 60% of itself, and typically moves a centre by 0.1 eV, or by 0.3 for an early metal's d and 0.7 for a metal's p."}, "notes": ["Our DFT code projects the states on free atoms' orbitals, made orthogonal by Löwdin's method, and our own script averages over energy, so counts and shares are approximate.", "A shell's centre is the mean energy of the middle 80% of its filled states, over all its element's atoms, and its marks are the means around their 10% and 90% points. Its count includes its share of the bonds, so a formally empty shell has one too.", "Energies are from the Fermi level, and states are counted down to −17 eV. A shell may have gaps between its marks, so its centre is a mean and needn't be a level. Weight in a distant band can pull a mark far out, and the centre too.", "Densities of states are of both spins, and are converged to about 5%, except beside narrow peaks and in dips. Those at the Fermi level are averaged over about 0.1 eV, so beside a steep edge they take in its tail.", "The rest of the states lies in shells that aren't named, such as most elements' outer s, or in no orbital, as between the atoms. Most metals' empty p shells aren't projected on, so their neighbours' counts and shares take in part of that weight.", "The d shell of Sc is wide enough to take in part of the neighbours' states, so its weight in the filled states and at the Fermi level can be too high."], "caution": "The crystal's structure or ground state is in some doubt; see the notes after the results.", "values": {"filled_shells": {"Sc 3d": {"electrons_per_atom": 1.9, "centre_eV": -1.97, "lower_mark_eV": -5.7, "upper_mark_eV": -0.3}, "Al 3p": {"electrons_per_atom": 2.3, "centre_eV": -2.58, "lower_mark_eV": -6.0, "upper_mark_eV": -0.9}, "B 2p": {"electrons_per_atom": 2.6, "centre_eV": -3.37, "lower_mark_eV": -7.5, "upper_mark_eV": -1.1}}, "states_at_the_fermi_level_per_eV_per_atom": 0.3, "mean_states_per_eV_per_atom_in_ranges_from_the_fermi_level": {"−1.5 to 0 eV": 0.46, "−0.3 to 0 eV": 0.37, "0 to 0.3 eV": 0.26, "0 to 1.5 eV": 0.47}, "shares_at_the_fermi_level_percent": {"Sc 3d": 70, "Al 3p": 13, "B 2p": 11, "the rest": 6}, "states_at_the_fermi_level_per_eV_per_atom_of_its_element": {"Sc 3d": 0.49, "Al 3p": 0.13, "B 2p": 0.12}}, "structure": {"cell": {"a": 3.188, "b": 18.374, "c": 3.61}, "sites": [["Sc", "2a", 0, 0, 0], ["Sc", "4i", 0, 0.1803, 0], ["Al", "4j", 0, 0.4067, 0.5], ["B", "4j", 0, 0.2734, 0.5]], "relaxed_in": "r²SCAN", "starting_structure": "a calculated one, made by putting other elements into a structure from the Materials Project or the Crystallography Open Database and relaxing it with the learned potential PET-OMat"}, "ground_state": {"method": "r²SCAN", "program": "our DFT code", "energy_above_hull_meV_per_atom": 25, "magnetic_order": "antiferromagnetic"}, "notes_on_the_results": {"notes": ["Within 1.5 eV of the Fermi level the density of states, per eV and atom and averaged over about 0.1 eV, is highest (0.66) at the upper end of that range. Within 1.5 eV of the Fermi level it is lowest (0.26) at +0.20 eV.", "The remaining notes are on the crystal's structure and ground state.", "Only some starts reach its moments, and DFT often gives such a metal moments that the real one lacks, so this one's may not be real."]}, "run_times": {"this_property": ["Our DFT code, r²SCAN single point with density of states (14 atoms, 11×11×11 k-mesh, 21×21×21 k-mesh for the density of states, spin-polarised): 2.3 min on 16 vCPUs (AMD EPYC)."]}}